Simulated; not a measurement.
{"formula": "YIrZn", "space_group": "Cmcm", "property": "optical response and colour of a metal", "method": {"name": "r²SCAN", "program": "dft", "known_error": "In our tests on 21 metals, its reflectance near 633 nm missed the measured one by 4 percentage points in the median, but by 19 to 28 in copper, TiN and AuAl₂, and in an earlier test by 38 in VN."}, "notes": ["The spectrum is that of independent particles, without local fields or spin–orbit coupling. The free electrons' damping isn't calculated, but taken as 0.1 eV. The transitions between bands are smeared by 0.1 eV, and their lifetimes, which would smooth peaks and dips, are left out.", "A reflectance is a flat surface's at normal incidence, and the colour is that of its mirror reflection in daylight. They and ε are means over polarisations. The film is free-standing and has that mean ε, and the sunlight is AM1.5G. The sphere is far smaller than the wavelength, and a value for a range is a mean over photon energy.", "The lowest plasmon is taken as the first energy at which ε₁ rises through zero with an ε₂ under 2, or under 5 if that zero is sharp. The strongest peak of energy loss can lie far higher. Over 8 eV ε₁ often grazes zero, so the plasmon can be many eV wide, and another zero could have counted. Its energy hasn't been tested against measurement."], "caution": "The crystal's structure or ground state is in some doubt; see the notes after the results.", "structure": {"cell": {"a": 4.123, "b": 9.906, "c": 5.538}, "sites": [["Y", "4c", 0, 0.2885, 0.25], ["Ir", "4c", 0, 0.5853, 0.25], ["Zn", "4a", 0, 0, 0]], "relaxed_in": "r²SCAN", "starting_structure": "a calculated one from the Alexandria database"}, "values": {"unscreened_plasma_energy_of_free_electrons_eV": 3.91, "least_unscreened_plasma_energy_over_polarisations_eV": 2.95, "polarisation_of_plasmon_and_onset": "along a", "lowest_plasmon_eV": 13.19, "interband_onset_eV": null, "reflectance_percent": {"450 nm": 44, "550 nm": 49, "633 nm": 55, "650 nm": 56}, "permittivity_at_633_nm": {"ε1": -1.0, "ε2": 15}, "interband_ε2": {"0.5 eV": 78, "0.75 eV": 43, "1 eV": 28, "1.25 eV": 20, "1.5 eV": 17, "2 eV": 14, "3 eV": 14, "5 eV": 6.8}, "plasmonic_quality_−ε1/ε2_at_633_nm": 0.07, "colour_CIELAB": {"L*": 75, "a*": 3, "b*": 5, "C*": 6}, "sunlight_absorbed_by_an_opaque_piece_percent": 43, "daylight_through_a_10_nm_film_percent": 31, "width_of_hyperbolic_range_eV": 0.0, "absorption_of_a_small_sphere_in_water_um2_per_um3": {"400 to 700 nm": 17, "700 to 1350 nm": 5.2}, "mean_interband_ε2_from_800_to_2500_nm": 33}, "ground_state": {"method": "r²SCAN", "program": "dft", "energy_above_hull_meV_per_atom": 16, "magnetic_order": "none"}, "notes_on_the_results": {"notes": ["The free electrons' plasma energy is 3.91 eV (4.7 along a, 2.9 along b and 3.9 along c). The plasmon is given for light polarised along a, where the crystal conducts best. That polarisation's ε₁ first rises through zero at 2.40 eV, but with an ε₂ of 9.0 that is too damped to count as a plasmon. The lowest zero that is sharp, or has little loss, is the plasmon at 13.19 eV.", "For light polarised along a, the ε₂ of the transitions between bands is already over 1 at 0.3 eV, the lowest energy that is looked at, so no onset is given. A clear window, in which it stays under 1 just above the plasmon, is looked for only where the plasmon lies under 5 eV.", "At 633 nm, by axis, ε is −8.5 + 9.6i along a, 5.4 + 17i along b and 0.02 + 18i along c. Depending on the polarisation, it reflects 65% along a, 47% along b and 52% along c, a contrast of 18 points.", "The absorption of a small sphere of it in water has no strong, clear peak between 0.5 and 5 eV, but rises to 73 μm² per μm³ by 5 eV. The sphere's plasmon needs ε₁ near −3.5 and a small ε₂.", "From 0.73 eV to 2.74 eV, ε₁ is negative for one polarisation and positive for another, and that is the widest of several such stretches. But to count as hyperbolic it has to be larger in size than ε₂ in both, and no such range is 0.05 eV wide. Within that stretch it comes nearest at 1.64 eV, where ε is −14 + 13i along a, 10 + 16i along b and 4.5 + 23i along c.", "The remaining notes are on the crystal's structure and ground state.", "The crystal lies 16 meV per atom above another structure of this formula, one built by analogy with a form of YRhZn, in space group Pnma."]}, "run_times": {"this_property": ["r²SCAN single point with independent-particle optics (6 atoms, 600 k-points, 300-point k-mesh for the optics, 95 bands, k·p interpolation between the k-points): 86 s on 4 vCPUs (Intel Xeon)."]}}